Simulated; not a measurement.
{"material": "amorphous SiO₂/largely crystalline HfO₂ with an oxide layer of 75% V and 25% Ge", "family": "dipole layers between amorphous silica and largely crystalline hafnia", "design": {"dopant": "Ge", "codopant": "V", "share": 75}, "added_cations_1e14_per_cm2": {"Ge": 1.81, "V": 5.44}, "method": "Learned potentials made this structure. NEP89 quenched the two films, and PET-MAD relaxed them, and then, with every mass set to 25 u, melted the middle of the stack at 5000 K, held it at 3200 K for 4.5 ps, cooled it to 1400 K in 9 ps and then to 100 K, and relaxed it. r²SCAN at 500 eV (PAW, Γ point, dipole correction) then relaxed it for up to 12 steps, towards 0.12 eV/Å. Atoms tagged 0 stayed where the potentials put them, and those tagged 2 moved as one body. The undoped stacks' and crystalline oxides' values were calculated beforehand in the DFT code, with the same PAW files. A threshold shift is the vacuum step of a blank, which is the same stack with a layer of HfO₂, less this stack's.", "check_against_measurements": "This method missed its check: for six elements, differences between mean shifts were 0.32 V off, where 0.25 was allowed and predicting no change gives 0.44. That supports a large change's direction, and not its size. The other quantities are unchecked. No measured shift was compared for Ge. No measured shift was compared for V.", "limits": "There is no silicon channel, gate metal or fixed charge, and the layer was put at the interface by hand. The potentials have no explicit long-range electrostatics. PET-MAD's energies favour large dipoles more than r²SCAN's do, so it probably exaggerates differences between layers. The slab's free faces can set its gap. The melt's height is fixed by an assumed volume for each oxide, which the added thickness mostly repeats.", "note": "This is one small glass. Its step scatters from glass to glass by 0.6 to 1.2 V, depending on the layer, so only the mean of many is a prediction. A state's shares are as the DFT code divides it among the atoms, and another division would give other shares.", "zero_of_the_shifts": "The blank only adds HfO₂ to HfO₂, which should shift nothing, yet its vacuum step lies 0.26 ± 0.05 V from that of the stack with no layer, for an unknown cause. So the zero of these shifts is unsure by about that much, and those from the blank were mostly more negative than the measured ones.", "threshold_shift_of_all_cells_V": {"mean": -0.283, "standard_error": 0.065, "cells": 126, "mean_from_the_stack_with_no_layer": -0.012}, "r2SCAN": {"vacuum_step_hafnia_less_silica_eV": -1.329, "slab_gap_eV": 2.388, "highest_filled_state_shares": {"O": 0.96, "Si": 0.0, "Hf": 0.04, "Ge": 0.0, "V": 0.0}, "lowest_empty_state_shares": {"O": 0.24, "Si": 0.01, "Hf": 0.01, "Ge": 0.0, "V": 0.74}, "threshold_shift_V": -0.448, "largest_force_left_eV_per_angstrom": 0.105, "dopants": {"Ge": {"effective_coordination_number": 4.96, "oxygen_bond_angstrom": 1.809, "share_of_its_oxygens_on_Si": 0.1, "share_of_its_oxygens_on_Hf": 0.6}, "V": {"effective_coordination_number": 3.84, "oxygen_bond_angstrom": 1.723, "share_of_its_oxygens_on_Si": 0.23, "share_of_its_oxygens_on_Hf": 0.5}}, "Si_O_Si_bridges": 45, "oxygens_on_one_Si": 6, "O_O_bonds": 0}, "structure_from_the_learned_potentials": {"cell_angstrom": [10.5, 10.5, 30.0], "elements": "O O Si O Si Si Si O O O O Si O O O O O O O Si O Si O Si O Si Si O O Si O Si O O O O O Si O O Si O Si Si O O Si O O O O Si Si O O O Si O Si O O O O O O O O Si O Si Si O O O O O Hf O O Hf Hf Hf O O Hf O O O O O Hf O O Hf Hf Hf Hf O O O O O Hf O Hf O O O Hf O O O O O O O Hf Hf Hf Hf Hf O Hf Hf O O O O O O Hf O O Hf O O O Hf O O Hf O O O Ge O V O O O Ge O O O O O O O V O O V O V O O O V O O V", "tags": "101011100100100101101010100100100100001110111010000001001110011101100010112121111111211222211212121111211221211222221111112121111111211112211111111111111111111111111111111", "positions_angstrom": [[3.619, 1.258, 9.834], [4.858, 1.587, 7.487], [4.863, 6.669, 9.346], [4.294, 5.002, 6.565], [1.472, 2.67, 12.013], [2.779, 5.337, 11.122], [4.746, 9.517, 13.214], [9.667, 4.363, 5.969], [8.791, 8.791, 8.113], [1.629, 6.351, 10.65], [9.619, 6.216, 7.633], [8.195, 3.984, 6.59], [4.004, 5.528, 10.092], [8.882, 0.385, 5.018], [7.023, 5.058, 6.234], [10.089, 4.796, 9.931], [2.601, 3.229, 5.753], [2.128, 3.857, 11.113], [8.42, 2.887, 10.573], [2.325, 1.642, 5.854], [4.665, 7.921, 13.479], [7.65, 1.052, 5.864], [4.008, 9.933, 11.81], [9.894, 7.629, 8.369], [5.478, 1.577, 11.718], [5.708, 5.776, 6.822], [1.197, 8.036, 6.093], [7.867, 7.44, 12.175], [0.794, 8.129, 7.691], [0.125, 5.529, 6.539], [5.809, 7.415, 10.449], [8.999, 10.402, 8.118], [2.305, 1.253, 7.457], [5.934, 5.761, 12.437], [0.942, 1.291, 5.112], [7.701, 0.554, 7.416], [5.988, 5.991, 8.409], [3.509, 1.893, 8.364], [8.19, 0.697, 11.804], [0.627, 4.232, 16.665], [4.667, 6.303, 13.276], [0.524, 9.231, 5.241], [6.771, 0.966, 12.533], [3.96, 1.013, 11.396], [0.914, 3.356, 13.378], [8.339, 3.732, 8.187], [0.037, 6.147, 10.73], [3.242, 3.494, 8.374], [4.696, 9.592, 6.93], [5.389, 7.23, 6.16], [7.774, 2.646, 5.811], [4.857, 0.524, 6.229], [4.173, 8.086, 6.838], [7.605, 5.375, 10.408], [3.883, 7.493, 8.331], [3.593, 0.827, 5.245], [8.573, 4.247, 9.726], [0.215, 1.848, 11.367], [6.859, 6.498, 11.323], [1.544, 5.079, 7.199], [6.196, 0.616, 5.33], [4.92, 2.341, 18.697], [3.312, 5.769, 12.59], [9.929, 7.432, 9.956], [0.556, 6.672, 5.472], [9.325, 0.537, 9.552], [6.29, 10.024, 13.111], [10.387, 0.167, 5.598], [2.803, 8.039, 5.977], [2.924, 4.26, 6.968], [9.206, 1.502, 10.832], [10.269, 0.291, 7.208], [4.904, 2.553, 21.792], [8.459, 0.903, 22.166], [6.024, 4.303, 23.158], [9.924, 8.204, 13.794], [1.749, 6.049, 24.135], [7.223, 2.4, 20.386], [1.892, 9.034, 18.331], [3.514, 3.731, 18.721], [6.872, 2.712, 18.269], [0.515, 2.229, 17.051], [1.609, 5.469, 14.882], [0.487, 0.65, 20.635], [9.434, 0.8, 23.913], [4.78, 5.299, 18.694], [3.393, 0.422, 20.18], [6.022, 0.802, 23.166], [8.22, 2.55, 24.26], [3.078, 7.801, 24.096], [6.912, 6.055, 22.54], [7.815, 7.032, 14.975], [5.756, 6.77, 16.936], [1.749, 9.546, 24.139], [4.024, 7.793, 22.279], [6.912, 2.552, 22.54], [1.116, 2.676, 20.672], [8.218, 6.045, 24.255], [7.53, 6.185, 20.564], [0.385, 8.088, 20.752], [4.131, 0.164, 17.124], [8.491, 7.8, 22.174], [9.436, 4.301, 23.9], [5.189, 8.674, 18.871], [4.946, 0.1, 18.86], [3.074, 0.799, 24.086], [10.497, 2.543, 23.197], [4.944, 6.049, 21.708], [6.912, 9.553, 22.543], [8.36, 4.267, 22.166], [2.452, 6.1, 22.266], [8.217, 9.547, 24.266], [10.496, 6.048, 23.199], [10.496, 9.546, 23.208], [6.021, 7.802, 23.167], [0.709, 4.296, 24.973], [4.038, 4.327, 22.296], [4.032, 0.78, 22.276], [4.034, 7.131, 18.601], [1.288, 6.235, 20.438], [8.889, 4.613, 20.148], [2.108, 5.679, 18.644], [9.434, 7.801, 23.909], [8.816, 7.91, 20.099], [3.076, 4.302, 24.085], [3.318, 6.773, 16.733], [3.272, 4.287, 16.713], [2.499, 9.531, 22.244], [7.259, 1.883, 16.408], [2.247, 9.045, 15.575], [8.432, 10.113, 17.267], [4.978, 9.535, 21.725], [0.708, 0.801, 24.982], [1.68, 9.603, 20.324], [8.064, 4.21, 18.408], [4.812, 5.529, 14.703], [2.933, 4.077, 20.567], [1.748, 2.548, 24.133], [0.708, 7.795, 24.98], [9.392, 9.636, 19.071], [8.782, 0.83, 20.128], [9.689, 2.681, 20.099], [7.547, 9.554, 20.673], [2.392, 2.318, 22.264], [1.868, 5.64, 16.766], [9.426, 1.372, 17.862], [9.027, 6.964, 13.463], [10.041, 6.059, 12.244], [3.026, 7.668, 20.334], [7.195, 2.073, 13.676], [3.1, 0.086, 15.745], [1.873, 1.307, 15.961], [4.093, 10.5, 14.336], [2.74, 1.679, 12.255], [5.894, 4.027, 16.68], [0.416, 4.536, 21.032], [10.302, 9.546, 16.576], [8.214, 7.924, 17.742], [1.132, 8.61, 16.826], [9.762, 2.726, 15.352], [8.732, 0.257, 15.118], [0.333, 4.361, 14.719], [7.023, 0.559, 18.58], [4.846, 5.244, 16.397], [9.502, 5.284, 14.452], [0.614, 6.988, 16.782], [1.7, 2.624, 18.687], [7.153, 7.664, 16.411], [9.908, 6.236, 19.492], [6.806, 9.283, 16.163], [8.254, 1.814, 15.057]]}, "structure_after_r2SCAN": {"cell_angstrom": [10.5, 10.5, 30.0], "elements": "O O Si O Si Si Si O O O O Si O O O O O O O Si O Si O Si O Si Si O O Si O Si O O O O O Si O O Si O Si Si O O Si O O O O Si Si O O O Si O Si O O O O O O O O Si O Si Si O O O O O Hf O O Hf Hf Hf O O Hf O O O O O Hf O O Hf Hf Hf Hf O O O O O Hf O Hf O O O Hf O O O O O O O Hf Hf Hf Hf Hf O Hf Hf O O O O O O Hf O O Hf O O O Hf O O Hf O O O Ge O V O O O Ge O O O O O O O V O O V O V O O O V O O V", "tags": "101011100100100101101010100100100100001110111010000001001110011101100010112121111111211222211212121111211221211222221111112121111111211112211111111111111111111111111111111", "positions_angstrom": [[3.624, 1.22, 9.823], [4.858, 1.587, 7.487], [4.832, 6.625, 9.356], [4.294, 5.002, 6.565], [1.431, 2.552, 12.014], [2.724, 5.242, 11.121], [4.648, 9.344, 13.202], [9.667, 4.363, 5.969], [8.791, 8.791, 8.113], [1.585, 6.275, 10.667], [9.619, 6.216, 7.633], [8.195, 3.984, 6.59], [3.945, 5.484, 10.083], [8.882, 0.385, 5.018], [7.023, 5.058, 6.234], [10.018, 4.769, 9.972], [2.601, 3.229, 5.753], [2.057, 3.762, 11.122], [8.373, 2.815, 10.573], [2.325, 1.642, 5.854], [4.562, 7.752, 13.487], [7.65, 1.052, 5.864], [3.942, 9.809, 11.791], [9.894, 7.629, 8.369], [5.436, 1.432, 11.756], [5.708, 5.776, 6.822], [1.197, 8.036, 6.093], [7.77, 7.268, 12.3], [0.794, 8.129, 7.691], [0.125, 5.529, 6.539], [5.754, 7.315, 10.516], [8.999, 10.402, 8.118], [2.305, 1.253, 7.457], [5.837, 5.599, 12.489], [0.942, 1.291, 5.112], [7.701, 0.554, 7.416], [5.988, 5.991, 8.409], [3.509, 1.893, 8.364], [8.124, 0.594, 11.791], [0.465, 3.889, 16.772], [4.567, 6.124, 13.346], [0.524, 9.231, 5.241], [6.711, 0.777, 12.557], [3.92, 0.896, 11.384], [0.874, 3.146, 13.42], [8.339, 3.732, 8.187], [-0.012, 6.118, 10.759], [3.242, 3.494, 8.374], [4.696, 9.592, 6.93], [5.389, 7.23, 6.16], [7.774, 2.646, 5.811], [4.857, 0.524, 6.229], [4.173, 8.086, 6.838], [7.521, 5.277, 10.452], [3.883, 7.493, 8.331], [3.593, 0.827, 5.245], [8.522, 4.191, 9.749], [0.158, 1.755, 11.378], [6.765, 6.364, 11.399], [1.544, 5.079, 7.199], [6.196, 0.616, 5.33], [4.852, 2.064, 18.83], [3.231, 5.608, 12.613], [9.914, 7.408, 9.96], [0.556, 6.672, 5.472], [9.308, 0.494, 9.561], [6.202, 9.837, 13.11], [10.387, 0.167, 5.598], [2.803, 8.039, 5.977], [2.924, 4.26, 6.968], [9.149, 1.43, 10.849], [10.269, 0.291, 7.208], [4.842, 2.094, 21.965], [8.388, 0.46, 22.341], [5.943, 3.846, 23.341], [9.745, 7.956, 14.068], [1.668, 5.593, 24.318], [7.168, 1.954, 20.534], [2.003, 8.48, 18.499], [3.418, 3.448, 18.805], [6.812, 2.356, 18.399], [0.393, 1.882, 17.16], [1.431, 5.165, 15.023], [0.446, 0.208, 20.762], [9.353, 0.344, 24.096], [4.578, 5.077, 18.776], [3.332, 0.03, 20.34], [5.941, 0.346, 23.348], [8.139, 2.094, 24.443], [2.998, 7.344, 24.28], [6.831, 5.599, 22.723], [7.657, 6.647, 15.041], [5.566, 6.56, 17.026], [1.668, 9.09, 24.322], [3.955, 7.323, 22.474], [6.832, 2.095, 22.724], [1.094, 2.237, 20.785], [8.137, 5.588, 24.438], [7.466, 5.751, 20.771], [0.32, 7.686, 20.911], [4.003, -0.072, 17.175], [8.415, 7.381, 22.356], [9.355, 3.845, 24.083], [5.034, 8.412, 18.975], [4.817, -0.171, 18.913], [2.994, 0.342, 24.269], [10.416, 2.086, 23.38], [4.869, 5.58, 21.906], [6.831, 9.096, 22.726], [8.281, 3.805, 22.349], [2.374, 5.636, 22.449], [8.137, 9.09, 24.449], [10.416, 5.592, 23.382], [10.415, 9.09, 23.391], [5.941, 7.346, 23.35], [0.628, 3.839, 25.156], [3.947, 3.86, 22.47], [3.961, 0.329, 22.465], [3.82, 6.926, 18.678], [1.215, 5.802, 20.612], [8.834, 4.176, 20.349], [1.928, 5.287, 18.77], [9.353, 7.344, 24.092], [8.751, 7.491, 20.304], [2.996, 3.846, 24.268], [3.11, 6.454, 16.828], [3.132, 3.987, 16.795], [2.413, 9.097, 22.419], [7.125, 1.759, 16.464], [2.206, 8.745, 15.694], [8.374, 9.7, 17.433], [4.887, 9.072, 21.94], [0.628, 0.344, 25.165], [1.655, 9.164, 20.504], [7.99, 3.842, 18.605], [4.67, 5.358, 14.781], [2.883, 3.651, 20.688], [1.667, 2.091, 24.316], [0.627, 7.339, 25.163], [9.272, 9.223, 19.237], [8.704, 0.43, 20.306], [9.653, 2.25, 20.268], [7.451, 9.13, 20.845], [2.332, 1.91, 22.436], [1.691, 5.286, 16.892], [9.281, 1.038, 17.985], [8.924, 6.72, 13.565], [10.024, 6.034, 12.285], [2.959, 7.225, 20.54], [7.148, 1.785, 13.775], [2.99, -0.17, 15.776], [1.75, 1.028, 16.01], [3.968, 10.28, 14.352], [2.698, 1.559, 12.232], [5.748, 3.839, 16.829], [0.372, 4.087, 21.199], [10.401, 9.346, 16.896], [8.157, 7.518, 17.788], [1.133, 8.252, 16.966], [9.692, 2.406, 15.403], [8.628, -0.047, 15.361], [0.19, 4.036, 14.779], [6.914, 0.189, 18.634], [4.673, 5.015, 16.495], [9.372, 4.947, 14.388], [0.472, 6.69, 16.901], [1.613, 2.258, 18.77], [7.046, 7.31, 16.49], [9.828, 5.817, 19.704], [6.762, 8.947, 16.271], [8.16, 1.516, 15.181]]}, "run_times": ["melt and quench of 2 cells with the learned potential PET-MAD, 64 runs (171 atoms): 2,425 to 5,981 s each on 4 vCPUs (AMD EPYC, Intel Xeon).", "r²SCAN relaxation, 128 runs (171 atoms): 120 to 1,253 s each on 16 vCPUs (AMD EPYC, Intel Xeon).", "HSE06 single point, 4 runs (171 atoms): 640 to 1,909 s each on 16 vCPUs (AMD EPYC, Intel Xeon)."]}